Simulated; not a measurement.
{"formula": "Ti2AuZn", "space_group": "P4/mmm", "property": "optical response and colour of a metal", "method": {"name": "r²SCAN", "program": "dft", "known_error": "In our tests on 21 metals, its reflectance near 633 nm missed the measured one by 4 percentage points in the median, but by 19 to 28 in copper, TiN and AuAl₂, and in an earlier test by 38 in VN."}, "notes": ["The spectrum is that of independent particles, without local fields or spin–orbit coupling. The free electrons' damping isn't calculated, but taken as 0.1 eV. The transitions between bands are smeared by 0.1 eV, and their lifetimes, which would smooth peaks and dips, are left out.", "A reflectance is a flat surface's at normal incidence, and the colour is that of its mirror reflection in daylight. They and ε are means over polarisations. The film is free-standing and has that mean ε, and the sunlight is AM1.5G. The sphere is far smaller than the wavelength, and a value for a range is a mean over photon energy. The dip is the lowest clear local minimum from 390 to 750 nm, and its place is only rough.", "r²SCAN puts the filled d bands of Au too high, so any transitions from them begin too low, in a true metal by some tenths of an eV. These are the figures of the magnetic order that is given, and can change much with that order. The plasma energy and colour can be far off if the moments are false.", "The lowest plasmon is taken as the first energy at which ε₁ rises through zero with an ε₂ under 2, or under 5 if that zero is sharp. The strongest peak of energy loss can lie far higher. Over 8 eV ε₁ often grazes zero, so the plasmon can be many eV wide, and another zero could have counted. Its energy hasn't been tested against measurement.", "The remaining notes are on the crystal's structure and ground state.", "r²SCAN can give a metal moments that are too large, or that the real one lacks, and can choose the wrong order."], "structure": {"cell": {"a": 4.012, "c": 4}, "sites": [["Ti", "2e", 0, 0.5, 0.5], ["Au", "1a", 0, 0, 0], ["Zn", "1c", 0.5, 0.5, 0]], "relaxed_in": "r²SCAN", "starting_structure": "a calculated one from the Alexandria database"}, "values": {"unscreened_plasma_energy_of_free_electrons_eV": 4.92, "least_unscreened_plasma_energy_over_polarisations_eV": 4.24, "polarisation_of_plasmon_and_onset": "across c", "lowest_plasmon_eV": 13.52, "interband_onset_eV": null, "reflectance_percent": {"450 nm": 49, "550 nm": 47, "633 nm": 48, "650 nm": 49}, "permittivity_at_633_nm": {"ε1": 0.62, "ε2": 15}, "dip_in_reflectance": {"wavelength_nm": 570, "reflectance_percent": 46}, "interband_ε2": {"0.5 eV": 63, "0.75 eV": 31, "1 eV": 28, "1.25 eV": 16, "1.5 eV": 16, "2 eV": 15, "3 eV": 13, "5 eV": 6.7}, "colour_CIELAB": {"L*": 75, "a*": 0, "b*": -2, "C*": 2}, "sunlight_absorbed_by_an_opaque_piece_percent": 42, "daylight_through_a_10_nm_film_percent": 28, "width_of_hyperbolic_range_eV": 0.0, "absorption_of_a_small_sphere_in_water_um2_per_um3": {"400 to 700 nm": 16, "700 to 1350 nm": 7.3}, "mean_interband_ε2_from_800_to_2500_nm": 27}, "ground_state": {"method": "r²SCAN", "program": "dft", "energy_above_hull_meV_per_atom": 4, "magnetic_order": "antiferromagnetic"}, "notes_on_the_results": {"notes": ["The free electrons' plasma energy is 4.92 eV (5.2 across c and 4.2 along c). The plasmon is given for light polarised across c, where the crystal conducts best. That polarisation's ε₁ first rises through zero at 1.88 eV, but with an ε₂ of 15 that is too damped to count as a plasmon. The lowest zero that is sharp, or has little loss, is the plasmon at 13.52 eV.", "Up to 8 eV, the mean ε₂ of the transitions between bands has a local peak of 12 at 5.6 eV. For light polarised across c, the ε₂ of the transitions between bands is already over 1 at 0.3 eV, the lowest energy that is looked at, so no onset is given. A clear window, in which it stays under 1 just above the plasmon, is looked for only where the plasmon lies under 5 eV.", "Between 0.5 and 5 eV, a small sphere of it in water absorbs with its most prominent peak at 4.04 eV, where its cross-section for each volume is 54 μm² per μm³ and ε is 0.29 + 5.1i for the polarisation that absorbs most. The sphere's plasmon needs ε₁ near −3.5 and a small ε₂.", "From 5.73 eV to 6.64 eV, ε₁ is negative for one polarisation and positive for another, and that is the widest of several such stretches. But to count as hyperbolic it has to be larger in size than ε₂ in both, and no such range is 0.05 eV wide. Within that stretch it comes nearest at 6.08 eV, where ε is −4.1 + 10i across c and 2.5 + 9.2i along c."]}, "run_times": {"this_property": ["r²SCAN single point with independent-particle optics (8 atoms, 1,728 k-points, 118 bands, k·p interpolation between the k-points, spin-polarised): 88 s on 16 vCPUs (AMD EPYC)."]}}